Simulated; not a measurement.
{"formula": "C30H22N8O2", "space_group": "P-1", "property": "band gap", "method": {"name": "HSE06, without phonons or spin–orbit coupling, but for the values that name the coupling", "program": "dft", "known_error": ""}, "notes": ["Coordinates of k are in the reciprocal axes of the conventional cell."], "structure": {"cell": {"a": 5.786, "b": 8.382, "c": 13.459, "alpha": 75.58, "beta": 83.3, "gamma": 68.39}, "sites": [["C", "2i", 0.0564, 0.3078, 0.2852], ["C", "2i", 0.0525, 0.6891, 0.9754], ["C", "2i", 0.0876, 0.4468, 0.4079], ["C", "2i", 0.0762, 0.135, 0.7508], ["C", "2i", 0.1085, 0.2871, 0.1776], ["C", "2i", 0.0993, 0.6097, 0.5301], ["C", "2i", 0.1012, 0.7721, 0.6444], ["C", "2i", 0.1833, 0.25, 0.9804], ["C", "2i", 0.1881, 0.5531, 0.4394], ["C", "2i", 0.1684, 0.914, 0.6653], ["C", "2i", 0.2884, 0.1728, 0.7109], ["C", "2i", 0.3511, 0.235, 0.1378], ["C", "2i", 0.3884, 0.2122, 0.0379], ["C", "2i", 0.3775, 0.9483, 0.6173], ["C", "2i", 0.439, 0.0793, 0.6411], ["H", "2i", 0.0551, 0.7895, 0.1986], ["H", "2i", 0.207, 0.2369, 0.9016], ["H", "2i", 0.2173, 0.6486, 0.0202], ["H", "2i", 0.3261, 0.5978, 0.3914], ["H", "2i", 0.3351, 0.2727, 0.7336], ["H", "2i", 0.3732, 0.5137, 0.2298], ["H", "2i", 0.3834, 0.5128, 0.8358], ["H", "2i", 0.3969, 0.8929, 0.3934], ["H", "2i", 0.5058, 0.2101, 0.1846], ["H", "2i", 0.426, 0.8328, 0.9956], ["H", "2i", 0.4896, 0.8699, 0.5646], ["O", "2i", 0.478, 0.5774, 0.1908], ["N", "2i", 0.0164, 0.0086, 0.7293], ["N", "2i", 0.0906, 0.673, 0.878], ["N", "2i", 0.154, 0.4068, 0.3139], ["N", "2i", 0.181, 0.7254, 0.557]], "relaxed_in": "r²SCAN+rVV10", "starting_structure": "a measured one from the Crystallography Open Database"}, "values": {"band_gap_eV": 2.52, "gap_type": "indirect", "valence_top_at": "zone-boundary point k = (0, 0, 0.5)", "conduction_bottom_at": "zone-boundary point k = (0, 0.5, 0)", "least_direct_gap_eV": 2.56, "least_direct_gap_at": "Γ", "band_gap_with_spin_orbit_eV": 2.52}, "ground_state": {"method": "r²SCAN+rVV10", "program": "dft", "energy_above_hull_meV_per_atom": 228, "band_gap_eV": 1.84, "magnetic_order": "none"}, "notes_on_the_results": {"notes": ["Spin–orbit coupling doesn't change the gap in r²SCAN on this structure, and so is taken not to change HSE06's.", "The remaining notes are on the crystal's structure and ground state.", "Its volume ends 7% smaller than in the measured structure from which it began. The calculation leaves out thermal and zero-point expansion."]}, "run_times": {"this_property": ["HSE06 single point with band energies (62 atoms, 24 k-points, bands at 5 k-points): 70 s on 32 vCPUs (Intel Xeon).", "r²SCAN single point, 2 runs (62 atoms): 15 s (24 k-points) and 56 s (80 k-points) on 16 vCPUs (Intel Xeon).", "r²SCAN single point with band energies, 3 runs (62 atoms, 24 k-points): from 10 s (bands at 15 k-points) to 25 s (bands at 51 k-points) on 16 vCPUs, summing to 60 s.", "r²SCAN+SOC single point with band energies (62 atoms, 24 k-points, with a search for the band edges over many further k-points): 45 s on 16 vCPUs (Intel Xeon).", "Together these used 84 vCPU-minutes.", "Of these, the runs added for a study of the band edges with spin–orbit coupling (methods run: r²SCAN, r²SCAN+SOC) used 47 vCPU-minutes.", "A calculation may also rest on runs that weren't added for it."]}}